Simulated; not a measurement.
{"formula": "Cd4TeSe2S", "space_group": "I-42m", "property": "Seebeck coefficient against doping and temperature", "of": {"carriers": "electrons"}, "method": {"name": "Boltzmann equation at a constant relaxation time, on r²SCAN's bands with spin–orbit coupling and without rVV10", "program": "The DFT code and BoltzTraP2 26.3.1"}, "notes": ["BoltzTraP2 interpolated the bands from 94 k-points that symmetry leaves distinct, and misses further points near the edges by about 1 meV.", "Each mass is that of one parabolic band with as many electrons and the same conductivity or Seebeck coefficient.", "The values without an axis are for grains of all orientations side by side.", "While one sign of carrier conducts, the coefficient depends on how the relaxation time changes with energy, and not on its length. The second set of values has scattering in proportion to the density of states, which in doped crystals missed measurements by more, nearly always falling short, and sometimes had the wrong sign.", "The highest power factor is sought among the dopings of 10¹⁷ to 10²¹ per cm³ that give the coefficient the carriers' own sign, and leave the Fermi level within 0.5 eV of the gap.", "Doping only moves the Fermi level in the static crystal's bands, which is crude at 10²¹ per cm³. Phonon drag and polarons are left out, and whether the crystal can be so doped or so heated isn't calculated.", "The remaining notes are on the crystal's structure and ground state.", "Without spin–orbit coupling, a narrow gap in r²SCAN+rVV10 of a compound of Sb, Te, Hg or Tl can be too wide as well as too narrow.", "With spin–orbit coupling a gap in r²SCAN+rVV10 is usually too narrow, so it needn't be nearer the real one than the gap without."], "caution": "Some of these results are doubtful; see the notes after them.", "values": {"net_doping_per_cm3": [1e+18, 1e+19, 1e+20, 1e+21], "seebeck_coefficient_microvolt_per_K": {"300 K": [-213, -72, null, null], "600 K": [-304, -132, null, null], "900 K": [-361, -180, -63, null]}, "seebeck_coefficient_with_scattering_by_density_of_states_microvolt_per_K": {"300 K": [-162, -37, null, null], "600 K": [-244, -80, null, null], "900 K": [-296, -118, -14, null]}, "seebeck_coefficient_by_axis_microvolt_per_K": {"a": {"300 K": [-213, -72, null, null], "600 K": [-304, -132, null, null], "900 K": [-361, -180, -64, null]}, "c": {"300 K": [-213, -72, null, null], "600 K": [-303, -132, null, null], "900 K": [-360, -179, -63, null]}}, "conductivity_over_relaxation_time_1e18_per_ohm_m_s": {"300 K": [0.24, 2.1, null, null], "600 K": [0.22, 2.0, null, null], "900 K": [0.2, 1.9, 13, null]}, "conductivity_over_relaxation_time_by_axis_1e18_per_ohm_m_s": {"a": {"300 K": [0.24, 2.1, null, null], "600 K": [0.22, 2.0, null, null], "900 K": [0.2, 1.8, 13, null]}, "c": {"300 K": [0.25, 2.2, null, null], "600 K": [0.22, 2.0, null, null], "900 K": [0.2, 1.9, 13, null]}}, "undoped_seebeck_coefficient_microvolt_per_K": {"600 K": -656, "900 K": -438}, "undoped_seebeck_coefficient_with_scattering_by_density_of_states_microvolt_per_K": {"600 K": -847, "900 K": -558}, "undoped_seebeck_coefficient_by_axis_microvolt_per_K": {"a": {"600 K": -664, "900 K": -443}, "c": {"600 K": -639, "900 K": -427}}, "undoped_conductivity_over_relaxation_time_1e18_per_ohm_m_s": {"600 K": 0.00019, "900 K": 0.0099}, "undoped_conductivity_over_relaxation_time_by_axis_1e18_per_ohm_m_s": {"a": {"600 K": 0.00019, "900 K": 0.0098}, "c": {"600 K": 0.0002, "900 K": 0.01}}, "undoped_carriers_of_each_sign_per_cm3": {"600 K": 760000000000000.0, "900 K": 4.3e+16}, "fermi_level_above_the_conduction_band_bottom_eV": {"300 K": [0.01, 0.14, null, null], "600 K": [-0.05, 0.12, null, null], "900 K": [-0.13, 0.09, 0.49, null]}, "conductivity_mass_in_electron_masses": {"300 K": [0.12, 0.13, null, null], "600 K": [0.13, 0.14, null, null], "900 K": [0.14, 0.15, 0.22, null]}, "seebeck_mass_in_electron_masses": {"300 K": [0.11, 0.11, null, null], "600 K": [0.11, 0.12, null, null], "900 K": [0.12, 0.12, 0.15, null]}, "highest_power_factor_over_relaxation_time_1e10_W_per_m_K2_s": {"300 K": 1.3, "600 K": 3.5, "900 K": 6.3}, "doping_at_that_power_factor_per_cm3": {"300 K": 3e+18, "600 K": 1e+19, "900 K": 2e+19}, "seebeck_coefficient_at_that_power_factor_microvolt_per_K": {"300 K": -136, "600 K": -135, "900 K": -135}, "gap_of_these_bands_eV": 1.01}, "structure": {"cell": {"a": 6.148, "c": 12.239}, "sites": [["Cd", "8i", 0.2318, 0.2318, 0.6266], ["Te", "2a", 0, 0, 0], ["Se", "4d", 0, 0.5, 0.25], ["S", "2b", 0, 0, 0.5]], "relaxed_in": "r²SCAN+rVV10", "starting_structure": "a calculated one from the Alexandria database"}, "ground_state": {"method": "r²SCAN+rVV10", "program": "dft", "energy_above_hull_meV_per_atom": 11, "magnetic_order": "none"}, "notes_on_the_results": {"notes": ["The bands have a gap of 1.01 eV, against a gap of 1.13 eV without spin–orbit coupling.", "Within 0.3 eV of their bottom, the conduction bands have minima at Γ (one valley).", "The undoped values hang on the gap, and the coefficient above all on the assumption that electrons and holes have the same relaxation time. At 600 and 900 K they hold only for a perfect crystal, since a real one's defects can outnumber so few carriers. At 600 K the coefficient can be tens of μV/K off, since the sums count no state over 18 kT from the Fermi level. At 300 K the gap is too wide for the sums to give them.", "A null Seebeck coefficient at one doping is where the Fermi level would lie over 0.5 eV beyond the gap, which wasn't calculated."], "on_the_method": {"known_error": "In our only tests with gaps over 1 eV in r²SCAN, on three oxides and TiCoSb, whose gaps reach 2.2 eV, it fell short of all 14 measured coefficients, typically by a third."}}, "run_times": {"this_property": ["r²SCAN single point, 2 runs (8 atoms): 5 s (36 k-points) and 15 s (200 k-points) on 4 vCPUs (AMD EPYC).", "r²SCAN single point with band energies, 2 runs (8 atoms, 36 k-points): 4 s (bands at 3 k-points) and 19 s (bands at 49 k-points) on 4 vCPUs.", "r²SCAN+SOC single point with band energies, 4 runs (8 atoms, 36 k-points): from 15 s (bands at 16 k-points) to 31 s (bands at 56 k-points) on 16 vCPUs (AMD EPYC), summing to 82 s.", "BoltzTraP2, band interpolation and Boltzmann transport (8 atoms, 12 bands, 94 irreducible k-points): 6 s on 4 vCPUs (Intel Xeon).", "BoltzTraP2, band interpolation and search for valleys (8 atoms, 12 bands, 94 irreducible k-points): 6 s on 4 vCPUs (Intel Xeon).", "Together these used 26 vCPU-minutes."]}}